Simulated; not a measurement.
{"formula": "MgZnAl", "space_group": "Pnma", "property": "orbital make-up of the electronic states", "method": {"name": "r²SCAN, with Löwdin's projections of the states", "program": "our DFT code", "known_error": "In our tests on 61 crystals, our DFT code and VASP agreed within 0.05 eV on a centre and 1 point on a share nine times in ten, but another choice of orbitals often changes a share by 10 to 60% of itself, and typically moves a centre by 0.1 eV, or by 0.3 for an early metal's d and 0.7 for a metal's p."}, "notes": ["Our DFT code projects the states on free atoms' orbitals, made orthogonal by Löwdin's method, and our own script averages over energy, so counts and shares are approximate.", "A shell's centre is the mean energy of the middle 80% of its filled states, over all its element's atoms, and its marks are the means around their 10% and 90% points. Its count includes its share of the bonds, so a formally empty shell has one too.", "In our tests against measurement (in arXiv:1505.05245 and arXiv:2007.11150), r²SCAN put the d states of Zn and Cd 1.6 to 3.2 eV too high.", "Energies are from the Fermi level, and states are counted down to −17 eV. A shell may have gaps between its marks, so its centre is a mean and needn't be a level. Weight in a distant band can pull a mark far out, and the centre too.", "Densities of states are of both spins, and are converged to about 5%, except beside narrow peaks and in dips. Those at the Fermi level are averaged over about 0.1 eV, so beside a steep edge they take in its tail."], "caution": "Some of these results are doubtful; see the notes after them.", "structure": {"cell": {"a": 6.666, "b": 4.091, "c": 7.733}, "sites": [["Mg", "4c", 0.0315, 0.25, 0.1676], ["Zn", "4c", 0.2635, 0.25, 0.8602], ["Al", "4c", 0.1444, 0.25, 0.5473]], "relaxed_in": "r²SCAN", "starting_structure": "a guess, made by putting other elements into another crystal's structure, and relaxing or resizing it with learned potentials"}, "values": {"filled_shells": {"Zn 3d": {"electrons_per_atom": 9.9, "centre_eV": -7.98, "lower_mark_eV": -8.2, "upper_mark_eV": -7.8}, "Al 3p": {"electrons_per_atom": 3.2, "centre_eV": -3.44, "lower_mark_eV": -7.4, "upper_mark_eV": -0.9}}, "states_at_the_fermi_level_per_eV_per_atom": 0.26, "mean_states_per_eV_per_atom_in_ranges_from_the_fermi_level": {"−1.5 to 0 eV": 0.3, "−0.3 to 0 eV": 0.23, "0 to 0.3 eV": 0.3, "0 to 1.5 eV": 0.32}, "shares_at_the_fermi_level_percent": {"Al 3p": 31, "Zn 3d": 1, "the rest": 68}, "states_at_the_fermi_level_per_eV_per_atom_of_its_element": {"Zn 3d": 0.007, "Al 3p": 0.24}}, "ground_state": {"method": "r²SCAN", "program": "our DFT code", "energy_above_hull_meV_per_atom": 2, "magnetic_order": "none"}, "notes_on_the_results": {"notes": ["Within 1.5 eV of the Fermi level the density of states, per eV and atom and averaged over about 0.1 eV, is highest (0.38) at +0.70 eV. Within 1.5 eV of the Fermi level it is lowest (0.23) at −0.20 eV.", "The rest of the states lies in shells that aren't named, such as most elements' outer s, or in no orbital, as between the atoms. At the Fermi level it is so large that the named shells are a poor description. Most metals' empty p shells aren't projected on, so their neighbours' counts and shares take in part of that weight.", "The remaining notes are on the crystal's structure and ground state.", "Learned potentials relaxed some other structures of this formula and put them higher, and DFT didn't calculate them, so one may still be lower."]}, "run_times": {"this_property": ["Our DFT code, r²SCAN single point with density of states (12 atoms, 270 k-points, 1,440-point k-mesh for the density of states): 23 s on 16 vCPUs (AMD EPYC)."]}}